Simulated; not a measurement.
{"material": "amorphous Ga₉Se₈₂S₉", "nominal_atomic_percent": {"Ga": 9.0, "S": 9.0, "Se": 82.0}, "how_its_cells_were_made": "A learned potential (a NEP) cooled 6 melts of about 100 atoms (starting temperature 1200 K) at 0.7 K/ps, under 0.3 GPa, and another, PET-MAD, annealed them. VASP, in r²SCAN+rVV10 without spin, then relaxed each glass's atoms and volume at 0 K. The melts were cooled under a load, which was chosen to bring six trial glasses near their measured densities. So fast a quench leaves more disorder than a real glass has, and the composition may really crystallise or unmix.", "cell": "Number 2 of 6. One cell's values scatter about the glass's.", "atoms_in_the_cell": {"Ga": 10, "S": 9, "Se": 83}, "structure": {"method": "A learned potential's quench, last relaxed in r²SCAN+rVV10 by our DFT code.", "cubic_cell_side_angstrom": 14.464, "positions_angstrom": {"Ga": [[11.33, 6.66, 2.11], [0.11, 12.08, 9.53], [10.5, 7.22, 9.75], [0.3, 7.94, 4.76], [13.67, 8.78, 8.11], [12.08, 6.7, 13.24], [13.89, 11.88, 5.84], [13.84, 6.28, 10.57], [2.35, 10.45, 7.02], [12.58, 9.82, 11.54]], "S": [[1.95, 13.48, 9.95], [6.1, 3.32, 1.36], [3.29, 8.45, 10.18], [12.51, 12.3, 4.07], [5.32, 13.73, 8.83], [2.57, 9.87, 13.51], [10.07, 6.36, 7.68], [0.98, 10.06, 8.88], [10.66, 10.15, 12.75]], "Se": [[7.87, 9.44, 9.21], [11.65, 6.19, 4.44], [12.66, 0.85, 10.74], [6.34, 0.68, 10.18], [10.05, 12.59, 10.01], [2.27, 8.08, 6.23], [6.13, 4.63, 12.58], [13.76, 11.83, 11.73], [2.39, 4.12, 14.29], [5.16, 4.72, 7.14], [13.16, 9.44, 5.84], [14.22, 6.5, 8.27], [11.66, 9.35, 9.34], [8.17, 4.5, 11.46], [9.07, 5.87, 1.59], [4.74, 0.28, 6.95], [0.42, 3.66, 12.98], [2.45, 0.82, 6.86], [6.27, 8.21, 13.41], [5.93, 2.49, 4.81], [4.35, 9.29, 3.1], [1.07, 10.49, 2.27], [2.79, 13.2, 12.91], [1.04, 4.6, 10.94], [7.58, 13.34, 4.77], [0.69, 10.61, 14.44], [7.44, 6.82, 4.72], [9.16, 2.5, 12.24], [10.01, 9.0, 5.83], [5.54, 6.85, 8.02], [9.61, 3.02, 0.02], [6.95, 11.94, 3.06], [2.84, 13.14, 0.78], [8.11, 2.28, 5.63], [12.32, 0.79, 12.96], [4.54, 3.71, 11.12], [13.6, 13.69, 2.75], [10.27, 8.35, 13.94], [7.85, 2.0, 1.23], [2.62, 7.64, 13.64], [13.09, 12.83, 7.88], [10.19, 11.31, 6.51], [7.76, 13.5, 13.04], [2.14, 2.89, 7.93], [1.74, 12.05, 5.41], [11.56, 5.52, 11.15], [4.68, 11.56, 3.61], [12.58, 5.31, 0.58], [1.38, 0.69, 12.98], [7.1, 10.06, 0.12], [4.6, 7.31, 0.38], [0.63, 8.18, 2.46], [9.57, 0.16, 8.93], [1.58, 4.4, 1.98], [7.66, 8.88, 5.78], [5.97, 4.33, 3.32], [11.42, 13.04, 13.53], [1.17, 2.2, 2.74], [12.35, 1.19, 6.53], [4.63, 1.44, 11.64], [4.93, 7.01, 10.31], [10.25, 4.19, 8.09], [7.96, 11.5, 10.32], [12.34, 2.87, 3.12], [8.44, 7.81, 10.82], [7.98, 12.0, 6.69], [2.92, 4.49, 6.42], [7.6, 7.46, 2.43], [3.22, 1.2, 3.29], [4.34, 7.93, 4.99], [10.32, 14.45, 6.67], [4.61, 10.67, 7.76], [9.48, 13.55, 0.25], [8.14, 3.21, 7.86], [13.96, 7.99, 12.35], [13.93, 5.69, 4.79], [4.17, 10.46, 10.07], [6.12, 12.15, 14.0], [0.92, 0.81, 10.65], [11.88, 0.77, 2.24], [11.37, 8.98, 1.49], [11.55, 3.09, 5.39], [4.29, 0.5, 1.33]]}}, "density": {"method": "The volume that VASP's r²SCAN+rVV10 gave after the learned potential's quench.", "known_error": "It was about 4% under the measured density in 32 chalcogenide glasses and films.", "g_per_cm3": 4.14}, "thermal_conductivity": {"method": "Calculated by the harmonic theory of Allen and Feldman, in r²SCAN+rVV10 without spin, by our plane-wave PAW DFT code. That relaxed the cell's atoms again at its volume, to 0.003 eV/Å, and found its force constants by perturbation theory, at 420 eV and Γ. They were interpolated to 4×4×4 wavevectors. The long-ranged forces of the Born charges are left out in this cell, where the filled and empty levels at that k-point, which may be a defect's, lie within 0.5 eV, and the levels there are smeared by 0.05 eV. A mode's diffusivity sums its couplings to the others by the heat flux, and we gave that sum's delta function a Gaussian's standard deviation of 0.36 meV, which is four spacings of the lower half of the modes. The modes have Bose–Einstein statistics, and the structure is frozen at every temperature. Anharmonicity, the long free paths of sound waves, any electrons' heat and a film's interfaces are left out.", "known_error": "It usually reads low, and it failed its check on changes. For about 35 chalcogenide glasses and films at room temperature, it gave a median of about 0.75 of the measured value, and 0.6 to 1.15 for eight in ten. Most bulk selenides read about 0.7, as did Ge₂Sb₂Te₅, the best-measured film, while one laboratory's films and two Te-rich glasses mostly read high. It followed the changes among bulk Ge–Ga–Se glasses, but among like tellurides it did worse than assuming none. Other temperatures are unchecked, and many such glasses soften or crystallise below 600 K.", "at_300_k_w_per_m_k": 0.133, "along_x_y_and_z_at_300_k_w_per_m_k": [0.124, 0.14, 0.134], "by_temperature_w_per_m_k": {"100 K": 0.123, "150 K": 0.129, "200 K": 0.131, "250 K": 0.132, "300 K": 0.133, "400 K": 0.133, "500 K": 0.134, "600 K": 0.134}}, "run_times": ["r²SCAN+rVV10 relaxation, perturbation theory and Allen–Feldman sums in our DFT code (102 atoms): 3,263 s on 16 vCPUs (AMD EPYC)."]}